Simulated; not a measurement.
{"formula": "BaCu2S2", "space_group": "P-3m1", "property": "refractive index and optical absorption", "method": {"name": "r²SCAN by independent particles, moved to HSE06's gap, without excitons, local fields, phonons or spin–orbit coupling", "program": "dft", "known_error": "In our tests on 54 crystals with direct gaps over 1.2 eV, it missed the refractive index measured below the gap by 3% on average, while Abbe numbers were about a quarter too high, and absorption near the edge was often only half the measured."}, "notes": ["The onsets share the error of HSE06's gap. In our tests on 80 compounds of Cu or Ag, HSE06 missed the measured gap by 0.35 eV on average, and was usually too narrow.", "The remaining notes are on the crystal's structure and ground state.", "r²SCAN puts Cu's and Ag's filled d levels too high, so such a compound's gap is typically 0.6 to 1.1 eV too narrow, and can close."], "caution": "Some of these results are doubtful; see the notes after them.", "values": {"refractive_index_at_long_wavelengths": 2.72, "electronic_permittivity": 7.41, "refractive_index_at_589_nm": 3.17, "refractive_index_at_589_nm_by_polarisation": {"across c": 3.03, "along c": 3.43}, "birefringence_at_long_wavelengths": 0.159, "birefringence_at_589_nm": 0.406, "abbe_number": null, "onset_of_direct_absorption_at_1_per_μm_eV": 2.09, "onset_above_band_gap_eV": 0.24, "onset_of_direct_absorption_at_10_per_μm_eV": 2.63, "direct_absorption_at_589_nm_per_μm": 1.1, "efficiency_of_an_ideal_solar_cell_0.5_μm_thick_by_direct_absorption_percent": 18.6}, "structure": {"cell": {"a": 4.042, "c": 7.097}, "sites": [["Ba", "1a", 0, 0, 0], ["Cu", "2d", "1/3", "2/3", 0.3769], ["S", "2d", "1/3", "2/3", 0.7118]], "relaxed_in": "r²SCAN", "starting_structure": "a calculated one from the Open Quantum Materials Database"}, "ground_state": {"method": "r²SCAN", "program": "dft", "energy_above_hull_meV_per_atom": 93, "magnetic_order": "none"}, "notes_on_the_results": {"notes": ["Every transition is moved up by 0.74 eV, which makes the least direct gap 1.97 eV, as in HSE06. The band gap in HSE06 is 1.85 eV, and without phonons nothing is absorbed between the two.", "The transition across r²SCAN's least direct gap, at Γ, is allowed: its Kane energy 2|p|²/m is 1.41 eV, as a mean over polarisations (2.1 across c and 0.00 along c). That is summed over the 2 transitions within about 0.03 eV of the lowest. Another strong transition lies only 0.13 eV higher, and isn't counted.", "Some polarisation reaches 1 per μm at 2.03 eV, and at 2.12 eV all of them do, a spread of 0.09 eV. By axis, it is first reached at 2.03 eV across c and 2.12 eV along c.", "Up to 9 eV, the mean ε₂, smoothed by 0.1 eV, has 5 peaks, of which the lowest in energy and the most prominent are 7.4 at 2.9 eV, 7.6 at 3.7 eV, 7.1 at 7.2 eV and 8.3 at 8.6 eV.", "Light of 589 nm lies above the direct gap, so the index there is the real part of a complex one, which we haven't tested and which can change fast with the wavelength. The mean index rises by 0.5207 from 656 to 486 nm, for an Abbe number of 4.2, which doesn't count, since the crystal absorbs at or near those wavelengths.", "Sunlight (AM1.5G) offers 18.3 mA/cm² above the band gap of 1.85 eV, of which a film 500 nm thick on a mirror, with no reflection at its front, absorbs 13.1 by direct transitions. With only the radiative loss of a perfect absorber with that gap, a film's efficiency would be 18.6%.", "The remaining notes are on the crystal's structure and ground state.", "The crystal lies 93 meV per atom above another structure of this formula, one from our own calculations in space group P2_1/c.", "Another structure of this formula, a measured one (COD 1521193) in space group Pnma, lies 83 meV per atom below the crystal."]}, "run_times": {"this_property": ["HSE06 single point with band energies (5 atoms, 196 k-points, bands at 2 k-points): 40 s on 16 vCPUs (Intel Xeon).", "r²SCAN single point with independent-particle optics (5 atoms, 196 k-points, 56 bands, k·p interpolation between the k-points): 13 s on 4 vCPUs (AMD EPYC).", "r²SCAN single point with independent-particle optics (5 atoms, 196 k-points, 1 k-point for the optics, 13 empty bands): 5 s on 4 vCPUs (AMD EPYC).", "Together these used 12 vCPU-minutes."]}}